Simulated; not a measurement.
{"formula": "In3Ga8Sn", "space_group": "R3m", "property": "plasma frequency and Fermi velocity", "method": {"name": "r²SCAN", "program": "The DFT code and BoltzTraP2 26.3.1", "known_error": "In our tests on 28 metals, its plasma frequencies missed the measured ones by 13% in the median and were mostly too high, most of all in the magnets Fe and FeSn, at 1.7 and 2.6 times the measured."}, "notes": ["BoltzTraP2 interpolated the bands from 5538 irreducible k-points. The sums over the Fermi surface are at 300 K, without spin–orbit coupling. The plasma frequency is Drude's, unscreened. All electrons are taken to have one mean free path λ, which isn't calculated. Correlations that make electrons heavier are left out.", "The remaining notes are on the crystal's structure and ground state.", "r²SCAN puts grey tin, the reference for Sn, about 0.1 eV per atom too far below white tin, the metal (against the real difference in Mehl et al., arXiv:2010.07168). So a metal's formation energy can be about 0.1 eV too high for each Sn atom, as our fit to measured intermetallics also finds, with a wide scatter. That changes its energy above the hull only where elemental Sn is a competing phase."], "values": {"plasma_frequency_eV": 8.51, "rms_fermi_velocity_1e5_m_per_s": 11.9, "resistivity_times_mean_free_path_1e-16_ohm_m2": 8.43, "lowest_plasma_frequency_eV": 7.45, "highest_plasma_frequency_eV": 8.99, "resistivity_times_mean_free_path_along_best_axis_1e-16_ohm_m2": 7.69, "resistivity_times_mean_free_path_along_worst_axis_1e-16_ohm_m2": 10.4}, "structure": {"cell": {"a": 5.455, "c": 29.676}, "sites": [["In", "3a", 0, 0, 0], ["In", "3a", 0, 0, 0.1237], ["In", "3a", 0, 0, 0.497], ["Ga", "3a", 0, 0, 0.3133], ["Ga", "3a", 0, 0, 0.8136], ["Ga", "9b", 0.1674, 0.8326, 0.3956], ["Ga", "9b", 0.1671, 0.8329, 0.8955], ["Sn", "3a", 0, 0, 0.6186]], "relaxed_in": "r²SCAN", "starting_structure": "a calculated one from the Alexandria database"}, "ground_state": {"method": "r²SCAN", "program": "dft", "energy_above_hull_meV_per_atom": 156, "magnetic_order": "none"}, "notes_on_the_results": {"notes": ["The plasma frequency is 8.99 eV in the ab plane and 7.45 along c, with a root mean square of 8.51. On their own k-mesh, these sums have 0.42 states per eV and atom at the Fermi level.", "The resistivity times λ is 7.69 × 10⁻¹⁶ Ω m² in the ab plane and 10.4 along c, with a harmonic mean of 8.43.", "The remaining notes are on the crystal's structure and ground state.", "Started from a learned potential's guess instead, DFT relaxes the crystal into another form, with space group R3m and 21.78 Å³ per atom, which is 10 meV per atom lower, and which the energy above the hull doesn't count."]}, "run_times": {"this_property": ["r²SCAN single point with band energies (12 atoms, 196 k-points, bands at 42 k-points): 32 s on 4 vCPUs (Intel Xeon).", "r²SCAN single point with band energies, 12 runs (12 atoms, 196 k-points): from 23 s (bands at 98 k-points) to 3.3 min (bands at 1,846 k-points) on 16 vCPUs, summing to 17 min.", "BoltzTraP2, band interpolation and Boltzmann transport, 5 runs (12 atoms, 9 bands): from 13 s (42 irreducible k-points) to 49 s (1,794 irreducible k-points) on 4 vCPUs (AMD EPYC), summing to 2.3 min.", "BoltzTraP2, band interpolation and Boltzmann transport (12 atoms, 9 bands, 5,538 irreducible k-points): 2.1 min on 32 vCPUs (AMD EPYC).", "Together these used 5.9 vCPU-hours."]}}